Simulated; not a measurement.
{"conductor": "CuAl2 (θ phase)", "boundary": "(112)[1-10] symmetric tilt boundary", "disorientation_deg": 59, "guest": "Mg in place of Cu", "series": ["The resistance that guests add to the (112)[1-10] symmetric tilt boundary of CuAl2 (θ phase)", "The resistance that Mg adds to conductors' grain boundaries"], "method": "Landauer transmission at zero bias between two semi-infinite perfect crystals, from plane-wave PAW DFT in our DFT code, in r²SCAN, PBEsol and LAK (the meta-GGA of Lebeda, Aschebrock and Kümmel), all on one structure. The junction's potential comes from a slab of 275 atoms, with about 15 Å or more of each crystal, k-points that span 38 Å or more, a Gaussian smearing of 0.1 eV and no search for lower electronic states. Each crystal's potential comes from a bulk run of its own. The plane waves fade out smoothly around 450 eV in r²SCAN, 360 eV in PBEsol and 570 eV in LAK. The conductance per area, G, is averaged over the electrons' energies at 300 K, with the atoms at rest, and is summed over 549 inequivalent k-points in r²SCAN, which the program refined. With G₁ and G₂ the perfect crystals' ballistic conductances, the specific resistance is 1/G − (1/G₁ + 1/G₂)/2, a formula that takes the arriving electrons' directions to be randomised. 1 fΩ m² is 10⁻¹⁵ Ω m². Those sizes and methods are of the cell with 1.21 guests per nm². The clean boundary has the same cutoffs, in its own repeat.", "structure_found_by": "The clean boundary is flat, ordered and at 0 K. 14,672 trials on interatomic potentials, ranked by the learned potential PET-MAD, proposed its forms, at the crystal's own composition. r²SCAN relaxed the best in a periodic bicrystal, whose boundaries are about 12 Å apart, and this is the lowest that ended soundly, or the simplest that ties with it. It was then set between two perfect crystals at r²SCAN's lattice, which were held at the offset of that bicrystal's grains, and r²SCAN relaxed the 18 Å between them again, in a slab with about 7 Å or more of each. At 1.21 guests per nm², a learned potential proposed the guest's sites, r²SCAN relaxed 7 of them, and the lowest sound one was taken. Every cell was relaxed as a bicrystal with guests at one of its two boundaries, whose grains could part and slide, and then between perfect crystals as the clean one was. The guests are an ordered array, and not a random one. The dilute guest had no moment over 0.1 μB, so no cell has spin.", "tests": "On 15 ordered grain boundaries in 11 conductors, 25 Å of each crystal in the slab changed the resistance by at most 0.5%. Relaxing a region about 10 Å thicker around each of those boundaries changed its resistance by at most 2%. As a second code, SIESTA with TBtrans repeated 200 of our smaller ordered boundaries in PBEsol, on the same structures and by the same formula. Of those, 95 had a guest, and 183 were drawn at random. It gave no result on 2 more. Our DFT code's whole resistance differed from SIESTA's by a median 1.3%, and by at most 20%. In seven null tests, in which the guest was the host's own atom in a shaken supercell, the resistance came within 1.5% of the clean boundary's, and our margin for a real change is twice that. Without the refined run, what the guests add in the main method moved by a median 0.2% of the clean boundary's resistance, and by at most 3%, in 51 cells of 19 cases. A null test at copper's coherent twin was then 3.6% off, so without that run the margin is 7% at a boundary that reflects under a tenth.", "lab_check": "We found no usable measurement of what a known amount of an impurity adds to a boundary's resistance. On elemental metals' clean boundaries this method missed its lab check, as in earlier studies, since real polycrystals resisted up to several times as much.", "doubts": ["Some of these results are doubtful; see the notes after them."], "the_dilute_site": {"about": "In r²SCAN, PBEsol and RPBE, on r²SCAN's structures, scaled to each method's lattice, at a fixed length and at 0 K. A negative energy favours the boundary over the guest's lowest such site in the bulk. In 20 tests, twice the area moved such an energy by about 0.04 eV on average (3 to 6% of the mean size), and by 0.2 eV at most. The lab check above isn't of these energies.", "sort": "in place of Cu", "distance_from_the_boundary's_plane_A": 0.03, "segregation_energy_eV": {"r²SCAN": -1.01, "PBEsol": -0.94, "RPBE": -0.85}}, "by_coverage": [{"guests_per_nm2": 1.21, "guests'_spacing_along_their_rows_and_between_those_A": [9.8, 8.5], "doubts": ["Some of these results are doubtful; see the notes after them."], "results": {"r²SCAN": {"specific_resistance_fOhm_m2": 0.593, "conductance_per_fOhm_m2": 0.6258, "perfect_crystal's_ballistic_conductance_per_fOhm_m2": 0.995, "percent_of_channels_reflected": 37.1, "program's_estimate_of_the_k_sum's_error_in_the_conductance_percent": 0.8}, "PBEsol": {"specific_resistance_fOhm_m2": 0.521, "conductance_per_fOhm_m2": 0.6696, "perfect_crystal's_ballistic_conductance_per_fOhm_m2": 1.03, "percent_of_channels_reflected": 34.9, "program's_estimate_of_the_k_sum's_error_in_the_conductance_percent": 0.8}, "LAK": {"specific_resistance_fOhm_m2": 0.618, "conductance_per_fOhm_m2": 0.6082, "perfect_crystal's_ballistic_conductance_per_fOhm_m2": 0.974, "percent_of_channels_reflected": 37.6, "program's_estimate_of_the_k_sum's_error_in_the_conductance_percent": 0.8}}, "clean_boundary's_specific_resistance_fOhm_m2": {"r²SCAN": 0.588, "PBEsol": 0.516, "LAK": 0.612}, "added_resistance_fOhm_m2": {"r²SCAN": 0.005, "PBEsol": 0.005, "LAK": 0.005}, "added_as_percent_of_the_clean": {"r²SCAN": 1, "PBEsol": 1, "LAK": 1}, "agreement": "The change is within our margin of 3% in every method.", "in_r²SCAN": {"guest's_neighbours_within_1.25_times_its_shortest_bonds_A": {"Cu": [2.5, 2.83], "Al": [2.63, 2.74, 2.8, 2.81, 2.84, 2.86, 2.93, 2.93, 2.96]}, "widening_over_the_clean_boundary_A": 0.09, "grains'_slide_from_the_start_A": 0.05, "largest_change_in_a_distance_under_3.5_A_from_the_start_A": 0.06, "guest's_Bader_charge_e": "left out, as the program doubted its basins"}, "notes_on_the_results": {"doubts": ["In r²SCAN and PBEsol and LAK this cell or the clean one lacks the second, refined self-consistent run, so their difference is less sure."]}}], "the_boundary": {"about": "In r²SCAN, for the clean boundary in the periodic bicrystal. A bond joins unlike atoms within 3.2 Å. An atom is disturbed if its neighbours lie, as a root mean square, over a tenth of the shortest bond from their places in either grain. So small an energy is sensitive to the k-points. ", "lattice_constants_A": [6.001, 6.001, 4.8], "energy_J_m2": 0.232, "excess_volume_A3_per_A2": 0.06, "repeat's_area_A2": 82.8, "the_boundary's_plane_is": "no mirror or glide plane", "disturbed_atoms_per_nm2": 41.1, "net_bonds_missing_per_nm2": -7.3, "shortest_distances_A": {"bicrystal": {"Al–Al": 2.61, "Al–Cu": 2.39, "Cu–Cu": 2.39}, "bulk": {"Al–Al": 2.7, "Al–Cu": 2.56, "Cu–Cu": 2.4}}}, "structure_at_1.21_guests_per_nm2": {"guest's_place_among_the_atoms_between_counted_from_0": 50, "repeat_in_the_plane_A": [[8.4873, 4.8752, 0.0], [0.0, 9.7504, 0.0]], "lower_crystal": {"fills_the_heights_below_A": 3.466, "vectors_A": [[0.0, 4.8752, 0.0], [-8.4873, 0.0, 0.0], [4.2436, -1.1814, 2.089]], "atoms_A": [["Cu", 3.229, 4.836, 5.887], ["Cu", 3.229, 3.655, 7.976], ["Al", 1.107, 8.45, 6.552], ["Al", 5.351, 4.916, 7.311], ["Al", 3.999, 7.274, 5.887], ["Al", 2.458, 6.092, 7.976]]}, "atoms_between_A": [["Cu", 3.228, 10.896, 3.794], ["Al", 2.462, 3.583, 3.795], ["Cu", 3.23, 6.016, 3.798], ["Al", 2.459, 8.455, 3.788], ["Cu", 7.472, 10.899, 3.786], ["Al", 8.242, 13.336, 3.783], ["Cu", 7.477, 6.026, 3.779], ["Al", 8.246, 8.464, 3.782], ["Al", 5.352, 4.761, 4.452], ["Al", 5.35, 9.64, 4.457], ["Al", 1.108, 6.106, 5.213], ["Al", 1.109, 1.241, 5.218], ["Cu", 7.466, 9.738, 5.872], ["Al", 6.701, 12.169, 5.876], ["Cu", 7.47, 4.853, 5.86], ["Al", 6.713, 7.295, 5.864], ["Cu", 3.227, 4.836, 5.902], ["Al", 3.994, 7.275, 5.881], ["Cu", 3.233, 9.722, 5.882], ["Al", 3.996, 2.405, 5.896], ["Al", 1.094, 8.458, 6.503], ["Al", 1.106, 3.591, 6.521], ["Al", 5.347, 4.924, 7.276], ["Al", 5.343, 9.845, 7.317], ["Al", 8.304, 6.163, 7.897], ["Cu", 7.482, 13.397, 7.957], ["Cu", 7.478, 8.551, 7.952], ["Cu", 3.197, 8.505, 7.951], ["Al", 8.254, 11.028, 7.967], ["Al", 2.457, 10.988, 7.972], ["Al", 2.427, 6.095, 7.977], ["Cu", 3.232, 3.643, 8.014], ["Al", 5.338, 7.293, 8.564], ["Al", 5.358, 12.163, 8.715], ["Al", 1.083, 8.676, 9.331], ["Al", 1.103, 3.759, 9.337], ["Al", 6.701, 5.059, 9.749], ["Al", 6.747, 9.858, 9.908], ["Al", 3.866, 9.693, 9.966], ["Al", 3.847, 4.867, 10.075], ["Cu", 3.169, 7.302, 10.125], ["Cu", 3.233, 2.393, 10.161], ["Cu", 7.462, 7.396, 10.158], ["Cu", 7.374, 12.305, 10.29], ["Al", 1.057, 6.194, 10.869], ["Al", 1.143, 1.38, 10.994], ["Al", 5.34, 6.856, 11.293], ["Al", 5.159, 11.316, 11.522], ["Al", 0.098, 3.875, 11.887], ["Al", 0.17, 8.824, 11.899], ["Mg", 5.865, 4.156, 12.075], ["Cu", 6.151, 9.07, 12.186], ["Al", 3.178, 8.43, 12.322], ["Cu", 3.21, 5.957, 12.348], ["Al", 3.092, 3.27, 12.44], ["Al", 7.449, 11.167, 13.017], ["Al", 7.48, 6.236, 13.149], ["Cu", 1.12, 7.418, 13.663], ["Cu", 1.063, 2.538, 13.71], ["Cu", 5.212, 7.312, 13.726], ["Cu", 5.208, 12.274, 13.846], ["Al", 1.568, 5.007, 13.925], ["Al", 1.796, 9.944, 13.954], ["Al", 4.544, 9.901, 14.017], ["Al", 4.337, 4.986, 14.266], ["Al", 7.339, 8.705, 14.534], ["Al", 7.389, 13.538, 14.582], ["Al", 3.133, 7.331, 15.24], ["Al", 3.107, 2.454, 15.276], ["Cu", 1.025, 8.569, 15.91], ["Al", 0.241, 1.288, 15.936], ["Cu", 0.974, 3.704, 15.94], ["Al", 0.22, 6.192, 15.946], ["Cu", 5.25, 8.549, 15.95], ["Al", 6.073, 6.174, 15.985], ["Al", 6.05, 11.033, 15.988], ["Cu", 5.274, 3.669, 16.033], ["Al", 3.132, 9.855, 16.628], ["Al", 3.1, 5.005, 16.686], ["Al", 7.361, 8.493, 17.392], ["Al", 7.398, 13.373, 17.413], ["Cu", 1.012, 9.762, 18.031], ["Cu", 0.992, 4.888, 18.042], ["Al", 1.762, 2.45, 18.032], ["Al", 1.77, 7.328, 18.04], ["Al", 4.482, 7.322, 18.049], ["Cu", 5.249, 9.759, 18.048], ["Cu", 5.251, 4.889, 18.074], ["Al", 4.464, 12.189, 18.07], ["Al", 7.368, 11.022, 18.717], ["Al", 7.376, 6.147, 18.719], ["Al", 3.12, 4.8, 19.49], ["Al", 3.125, 9.679, 19.464], ["Cu", 5.247, 6.064, 20.143], ["Al", 6.027, 3.62, 20.154], ["Cu", 5.248, 10.932, 20.14], ["Al", 6.023, 8.496, 20.144], ["Cu", 1.003, 6.059, 20.135], ["Al", 0.233, 3.618, 20.141], ["Cu", 1.005, 1.182, 20.133], ["Al", 0.238, 8.498, 20.138], ["Al", 3.124, 2.429, 20.824], ["Al", 3.124, 7.313, 20.823]], "upper_crystal": {"fills_the_heights_above_A": 21.18, "vectors_A": [[0.0, -4.8752, 0.0], [8.4873, 0.0, 0.0], [-4.2436, 1.1814, 2.089]], "atoms_A": [["Cu", 5.248, 14.621, 18.047], ["Cu", 5.248, 15.803, 20.136], ["Al", 7.369, 11.007, 18.712], ["Al", 3.126, 14.541, 19.471], ["Al", 4.477, 12.184, 18.047], ["Al", 6.018, 13.365, 20.136]]}}, "notes_on_the_results": {"doubts": ["Its disturbed atoms lie in separate layers, or spread over more than 9 Å, so it may include a fault beside the named boundary, and its values are those of the whole.", "Few or none of the search's random starts led straight to this form, so a lower one may well exist."]}, "run_times": ["r²SCAN relaxation between two leads, in our DFT code (179 atoms): 13 s on one H200.", "r²SCAN relaxation of a bicrystal and its third vector, in our DFT code, 2 runs (138 atoms): 64 to 86 s each on 32 vCPUs (AMD EPYC, Intel Xeon).", "r²SCAN relaxation between two leads, in our DFT code (179 atoms): 243 s on 32 vCPUs (Intel Xeon).", "r²SCAN transmission in our DFT code, 2 runs (275 atoms): 5,656 to 11,443 s each on 32 vCPUs (AMD EPYC, Intel Xeon).", "PBEsol transmission in our DFT code (275 atoms): 6,101 s on 32 vCPUs (AMD EPYC).", "LAK transmission in our DFT code (275 atoms): 19,981 s on 32 vCPUs (AMD EPYC).", "PBEsol transmission in our DFT code (275 atoms): 301 s on one H100.", "LAK transmission in our DFT code (275 atoms): 427 s on one H100."]}